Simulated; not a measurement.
{"material": "I4/mmm TiH₂(101) on P-3m1 PtSe₂(0001)", "family": "joints between two conductors", "design": {"substrate": "PtSe2", "film": "TiH2", "fit": 1}, "method": "One abrupt interface between two stoichiometric slabs in vacuum, at 0 K, with the film strained to the substrate. Indices are on the axes of each space group's standard setting. Each crystal was relaxed beforehand in r²SCAN+rVV10 in VASP. The learned potential PET-MAD ranked its faces and endings, and with D3 chose the arrangement, and but for magnetic metals and some other magnets set the film's thinning and inner displacements and each slab's far face, which DFT holds as they are. r²SCAN+rVV10 in our DFT code (PAW, 480 eV, dipole correction) relaxed up to 6 Å on each side of the interface, and the same atoms of each slab alone, for up to three pairs of endings. The values are those of the pair with the highest work of separation less the cost of its two cuts, which is the potential's less what the bare slabs gain in DFT.", "check_against_measurements": {"summary": "The works were compared with published values for 30 pairs. The 6 pairs of solid elements, whose values rest on estimated surface energies, were 0.27 J/m² off (root mean square), but the 24 of a metal on a carbide, nitride or boride, mostly measured as liquid drops and then raised by 28% (the median by which the solid metals' calculated surface energies exceed their liquids' measured surface tensions), were 1.3 J/m² too high on average, and their differences hardly beat predicting none (1.15 against 1.26 J/m²). The work functions of 41 faces, nearly all of elements, were 0.31 eV off, and 0.11 eV too low on average. Works between other compounds, and the distance, are unchecked. About a fifth of the library was added after this comparison: most of its magnets, ordered alloys and semimetals, every crystal of over 24 atoms, and those with Pr, Nd or a noble gas.", "properties": {"work of separation": {"bar": "missed, with an error in a change of 1.18 J/m², against a bar of 0.45 and 1.44 for predicting no change", "least_change_taken_as_resolved": "1.45 J/m²"}, "contact potential": {"bar": "missed, with an error in a change of 0.41 eV, against a bar of 0.30 and 0.82 for predicting no change", "least_change_taken_as_resolved": "0.45 eV"}}}, "warnings": ["Nothing tests how far the two crystals would react in time, or whether this interface could be grown. Other faces, endings or oxygen contents can give very different values."], "caution": "Some of these results are doubtful; see the notes after them.", "substrate": {"formula": "PtSe2", "space_group": "P-3m1", "lattice_lengths_A": [3.73, 3.73, 5.346], "face": "(0001)", "cells_in_the_ending": 1, "outer_planes_before_relaxing": "Se, Pt at 1.3 Å, Se at 2.6 Å", "on_the_relaxed_bare_face": "each element's outermost atom lies at a depth of 0.0 Å for Se and 1.3 Å for Pt", "bare_work_function_eV": 4.95}, "film": {"formula": "TiH2", "space_group": "I4/mmm", "lattice_lengths_A": [3.194, 3.194, 4.168], "face": "(101)", "cells_in_the_ending": 1, "outer_planes_before_relaxing": "H, Ti at 0.6 Å, H at 1.3 Å, H at 2.5 Å", "on_the_relaxed_bare_face": "each element's outermost atom lies at a depth of 0.0 Å for H and 0.8 Å for Ti", "note": "The lattice lengths are the unstrained crystal's, and the bare levels the strained film's.", "bare_work_function_eV": 4.16}, "fit": "13 cells of TiH₂(101) on 9 of PtSe₂(0001), with [17-1] along [11-20], in 108.5 Å² and 237 atoms; the film is strained by +2.4% and −2.8% in the plane and +0.2% along its normal", "values": {"work_of_separation_J_per_m2": 0.84, "shortest_distance_across_A": 2.43, "contact_potential_eV": -0.79}, "standard_errors": {"contact_potential_eV": 0.18}, "definitions": {"work_of_separation_J_per_m2": "The energy to part the interface into two relaxed slabs, with the film still strained.", "shortest_distance_across_A": "The shortest distance between an atom of the substrate and one of the film.", "contact_potential_eV": "The film's work function less the substrate's, on the bare faces that join.", "standard_errors": "Rough allowances for tied endings, a field in a slab, charge in r²SCAN's bands or a semimetal's gap on the k-mesh. They aren't statistical, and leave out the method's own error."}, "search": ["the learned potential PET-MAD, with D3's dispersion, relaxed 32 placings, and has a work of separation of 0.97 J/m² for this one", "PtSe₂ ends, before relaxing and in one cell of its face, in Se, Pt at 1.3 Å, Se at 2.6 Å", "TiH₂ ends, before relaxing and in one cell of its face, in H, Ti at 0.6 Å, H at 1.3 Å, H at 2.5 Å"], "other_endings": [], "bonding": "shortest distance across 2.43 Å (H–Se, the film's atom first); contacts within 1.17 times their covalent radii and 0.7 Å of both atoms' shortest: Ti–Se 12.0 per nm² at 2.61–2.94 Å", "structure": {"cell_A": [[11.191, 0.0, 0.0], [-5.595, 9.692, 0.0], [0.0, 0.0, 38.4]], "symbols": "Se Pt Se Se Pt Se Se Pt Se Se Pt Se Se Pt Se Se Pt Se Se Pt Se Se Pt Se Se Pt Se Se Pt Se Se Pt Se Se Pt Se Se Pt Se Se Pt Se Se Pt Se Se Pt Se Se Pt Se Se Pt Se Se Pt Se Se Pt Se Se Pt Se Se Pt Se Se Pt Se Se Pt Se Se Pt Se Se Pt Se Se Pt Se H Ti H H Ti H H Ti H H Ti H H Ti H H Ti H H Ti H H Ti H H Ti H H Ti H H Ti H H Ti H H Ti H H Ti H H Ti H H Ti H H Ti H H Ti H H Ti H H Ti H H Ti H H Ti H H Ti H H Ti H H Ti H H Ti H H Ti H H Ti H H Ti H H Ti H H Ti H H Ti H H Ti H H Ti H H Ti H H Ti H H Ti H H Ti H H Ti H H Ti H H Ti H H Ti H H Ti H H Ti H H Ti H H Ti H H Ti H H Ti H H Ti H H Ti H H Ti H H Ti H", "substrate_atoms": 81, "positions_from_the_learned_potential_A": [[1.87, 1.08, 7.25], [-5.59, 9.69, 8.55], [0.0, 2.15, 9.84], [1.87, 1.08, 12.54], [0.0, 0.0, 13.84], [0.0, 2.15, 15.15], [1.84, 1.01, 17.75], [5.58, 9.66, 19.09], [0.06, 2.16, 20.27], [0.01, 4.31, 7.25], [-1.86, 3.23, 8.55], [-1.86, 5.38, 9.84], [0.0, 4.31, 12.54], [-1.87, 3.23, 13.84], [-1.87, 5.38, 15.15], [0.03, 4.3, 17.55], [9.34, 3.2, 19.0], [-1.72, 5.34, 20.25], [-1.86, 7.54, 7.25], [-3.72, 6.46, 8.55], [-3.73, 8.61, 9.84], [-1.87, 7.54, 12.54], [-3.73, 6.46, 13.84], [-3.73, 8.61, 15.15], [-1.91, 7.59, 17.74], [-3.7, 6.47, 19.08], [-3.73, 8.62, 20.57], [5.6, 1.08, 7.25], [-1.86, 9.69, 8.55], [3.73, 2.15, 9.84], [5.6, 1.08, 12.54], [-1.87, 9.69, 13.84], [3.73, 2.15, 15.15], [5.61, 1.13, 17.77], [3.71, 0.02, 19.09], [3.68, 2.3, 20.26], [3.74, 4.31, 7.25], [1.87, 3.23, 8.55], [1.87, 5.38, 9.84], [3.73, 4.31, 12.54], [1.87, 3.23, 13.84], [1.87, 5.38, 15.15], [3.73, 4.33, 17.56], [1.86, 3.24, 18.87], [1.86, 5.39, 20.14], [1.87, 7.54, 7.25], [0.01, 6.46, 8.55], [0.0, 8.61, 9.84], [1.87, 7.54, 12.54], [0.0, 6.46, 13.84], [0.0, 8.61, 15.15], [1.84, 7.51, 17.55], [0.01, 6.46, 18.86], [-0.03, 8.55, 20.26], [9.33, 1.08, 7.25], [1.87, 9.69, 8.55], [7.46, 2.15, 9.84], [9.33, 1.08, 12.54], [1.87, 9.69, 13.84], [7.46, 2.15, 15.15], [9.27, 1.06, 17.77], [1.84, 9.69, 19.0], [7.43, 2.17, 20.96], [7.47, 4.31, 7.25], [5.6, 3.23, 8.55], [5.6, 5.38, 9.84], [7.46, 4.31, 12.54], [5.6, 3.23, 13.84], [5.6, 5.38, 15.15], [7.49, 4.27, 17.77], [5.61, 3.25, 19.02], [5.56, 5.44, 20.27], [5.6, 7.54, 7.25], [3.74, 6.46, 8.55], [3.73, 8.61, 9.84], [5.6, 7.54, 12.54], [3.73, 6.46, 13.84], [3.73, 8.61, 15.15], [5.66, 7.55, 17.75], [3.73, 6.45, 18.87], [3.62, 8.51, 20.25], [2.68, 2.0, 31.15], [3.11, 0.26, 30.37], [2.25, 3.73, 29.78], [3.13, 0.23, 28.53], [2.27, 3.7, 27.87], [2.71, 1.95, 27.25], [2.26, 3.66, 25.97], [2.67, 1.91, 25.33], [3.13, 0.18, 24.64], [2.59, 1.86, 23.43], [3.89, 3.01, 22.81], [2.2, 3.63, 22.19], [-3.77, 8.71, 31.15], [-3.34, 6.97, 30.37], [1.39, 0.75, 29.78], [-3.32, 6.93, 28.53], [1.41, 0.72, 27.87], [-3.75, 8.66, 27.25], [1.42, 0.67, 25.98], [-3.75, 8.65, 25.33], [-3.32, 6.92, 24.65], [-3.75, 8.64, 23.44], [3.13, 0.17, 22.72], [1.39, 0.78, 22.26], [6.56, 5.72, 31.15], [6.99, 3.98, 30.37], [6.13, 7.46, 29.78], [7.01, 3.95, 28.53], [6.15, 7.43, 27.87], [6.58, 5.68, 27.25], [6.17, 7.41, 25.98], [6.58, 5.68, 25.35], [7.0, 3.93, 24.8], [6.6, 5.62, 23.46], [-3.32, 6.92, 22.73], [6.08, 7.31, 22.27], [5.7, 2.74, 31.15], [6.13, 1.0, 30.37], [5.27, 4.48, 29.78], [6.14, 0.97, 28.53], [5.29, 4.44, 27.87], [5.72, 2.7, 27.25], [5.28, 4.43, 25.98], [5.67, 2.67, 25.4], [6.16, 0.92, 24.81], [5.59, 2.62, 23.51], [6.95, 3.85, 22.93], [5.22, 4.2, 22.34], [-0.33, 1.25, 31.15], [5.7, 9.2, 30.37], [-0.76, 2.99, 29.78], [5.71, 9.17, 28.53], [-0.74, 2.95, 27.87], [-0.31, 1.21, 27.25], [-0.72, 2.93, 25.98], [-0.28, 1.18, 25.35], [5.74, 9.13, 24.64], [-0.34, 1.18, 23.45], [0.83, 2.48, 22.79], [-0.87, 3.09, 22.33], [4.41, 7.96, 31.15], [4.84, 6.22, 30.37], [9.57, 0.0, 29.78], [4.85, 6.19, 28.53], [3.99, 9.66, 27.87], [4.43, 7.92, 27.25], [4.04, 9.61, 25.98], [4.47, 7.87, 25.34], [4.86, 6.12, 24.7], [4.55, 7.81, 23.43], [5.74, 9.12, 22.72], [9.63, 0.08, 22.3], [3.54, 4.98, 31.15], [3.97, 3.24, 30.37], [3.11, 6.71, 29.78], [3.99, 3.21, 28.53], [3.13, 6.68, 27.87], [3.57, 4.93, 27.25], [3.16, 6.64, 25.97], [3.55, 4.89, 25.34], [3.96, 3.15, 24.72], [3.53, 4.8, 23.43], [4.89, 5.98, 22.79], [3.21, 6.58, 22.19], [7.85, 0.5, 31.15], [2.68, 8.46, 30.37], [7.42, 2.24, 29.78], [2.7, 8.43, 28.53], [7.44, 2.21, 27.87], [7.87, 0.46, 27.25], [7.45, 2.18, 25.98], [7.91, 0.4, 25.4], [2.76, 8.37, 24.71], [8.0, 0.35, 23.51], [9.14, 1.77, 22.92], [7.45, 2.18, 23.74], [1.39, 7.21, 31.15], [1.82, 5.47, 30.37], [0.96, 8.95, 29.78], [1.84, 5.44, 28.53], [0.98, 8.92, 27.87], [1.41, 7.17, 27.25], [0.98, 8.88, 25.98], [1.44, 7.14, 25.34], [1.85, 5.41, 24.68], [1.53, 7.16, 23.43], [2.9, 8.36, 22.8], [1.2, 8.93, 22.33], [0.53, 4.23, 31.15], [0.96, 2.49, 30.37], [0.1, 5.97, 29.78], [0.98, 2.46, 28.53], [0.12, 5.93, 27.87], [0.55, 4.19, 27.25], [0.13, 5.93, 25.97], [0.55, 4.19, 25.34], [0.96, 2.45, 24.7], [0.5, 4.24, 23.43], [1.85, 5.4, 22.76], [0.15, 5.99, 22.19], [-0.76, 9.45, 31.15], [-0.33, 7.71, 30.37], [4.41, 1.5, 29.78], [-0.31, 7.68, 28.53], [4.42, 1.46, 27.87], [-0.74, 9.41, 27.25], [4.39, 1.41, 25.98], [-0.75, 9.37, 25.35], [-0.27, 7.66, 24.7], [-0.71, 9.41, 23.46], [6.25, 0.91, 22.95], [4.55, 1.33, 22.32], [-1.62, 6.47, 31.15], [-1.19, 4.73, 30.37], [-2.05, 8.2, 29.78], [-1.17, 4.7, 28.53], [-2.03, 8.17, 27.87], [-1.6, 6.42, 27.25], [-2.04, 8.16, 25.98], [-1.59, 6.45, 25.34], [-1.16, 4.71, 24.71], [-1.58, 6.54, 23.44], [-0.17, 7.75, 22.8], [-1.91, 8.12, 22.26], [8.71, 3.49, 31.15], [9.14, 1.75, 30.37], [-2.91, 5.22, 29.78], [9.16, 1.72, 28.53], [-2.89, 5.19, 27.87], [8.73, 3.44, 27.25], [-2.88, 5.21, 25.98], [8.76, 3.47, 25.39], [9.18, 1.7, 24.79], [8.76, 3.56, 23.5], [-1.23, 4.83, 22.8], [8.18, 5.12, 22.31]], "relaxed_positions_A": [[1.87, 1.08, 7.25], [-5.59, 9.69, 8.55], [0.0, 2.15, 9.84], [1.87, 1.08, 12.54], [0.0, 0.0, 13.84], [0.0, 2.15, 15.15], [1.85, 1.01, 17.7], [5.59, 9.67, 19.05], [0.09, 2.19, 20.23], [0.01, 4.31, 7.25], [-1.86, 3.23, 8.55], [-1.86, 5.38, 9.84], [0.0, 4.31, 12.54], [-1.87, 3.23, 13.84], [-1.87, 5.38, 15.15], [0.04, 4.28, 17.5], [9.36, 3.21, 18.93], [-1.71, 5.32, 20.23], [-1.86, 7.54, 7.25], [-3.72, 6.46, 8.55], [-3.73, 8.61, 9.84], [-1.87, 7.54, 12.54], [-3.73, 6.46, 13.84], [-3.73, 8.61, 15.15], [-1.91, 7.58, 17.7], [-3.71, 6.46, 19.05], [-3.73, 8.61, 20.46], [5.6, 1.08, 7.25], [-1.86, 9.69, 8.55], [3.73, 2.15, 9.84], [5.6, 1.08, 12.54], [-1.87, 9.69, 13.84], [3.73, 2.15, 15.15], [5.6, 1.12, 17.74], [3.73, 0.01, 19.05], [3.7, 2.31, 20.24], [3.74, 4.31, 7.25], [1.87, 3.23, 8.55], [1.87, 5.38, 9.84], [3.73, 4.31, 12.54], [1.87, 3.23, 13.84], [1.87, 5.38, 15.15], [3.75, 4.34, 17.51], [1.88, 3.24, 18.81], [1.87, 5.38, 20.1], [1.87, 7.54, 7.25], [0.01, 6.46, 8.55], [0.0, 8.61, 9.84], [1.87, 7.54, 12.54], [0.0, 6.46, 13.84], [0.0, 8.61, 15.15], [1.84, 7.52, 17.5], [0.01, 6.44, 18.8], [-0.0, 8.52, 20.24], [9.33, 1.08, 7.25], [1.87, 9.69, 8.55], [7.46, 2.15, 9.84], [9.33, 1.08, 12.54], [1.87, 9.69, 13.84], [7.46, 2.15, 15.15], [9.29, 1.05, 17.73], [1.84, 9.66, 18.93], [7.45, 2.17, 21.03], [7.47, 4.31, 7.25], [5.6, 3.23, 8.55], [5.6, 5.38, 9.84], [7.46, 4.31, 12.54], [5.6, 3.23, 13.84], [5.6, 5.38, 15.15], [7.5, 4.28, 17.74], [5.6, 3.26, 18.95], [5.52, 5.44, 20.24], [5.6, 7.54, 7.25], [3.74, 6.46, 8.55], [3.73, 8.61, 9.84], [5.6, 7.54, 12.54], [3.73, 6.46, 13.84], [3.73, 8.61, 15.15], [5.66, 7.55, 17.69], [3.72, 6.46, 18.81], [3.6, 8.51, 20.23], [2.64, 2.03, 31.26], [3.07, 0.29, 30.48], [2.21, 3.77, 29.89], [3.08, 0.26, 28.64], [2.23, 3.74, 27.98], [2.66, 1.99, 27.36], [2.24, 3.68, 26.05], [2.65, 1.93, 25.4], [3.12, 0.19, 24.72], [2.58, 1.87, 23.47], [3.87, 3.0, 22.82], [2.2, 3.61, 22.16], [-3.82, 8.74, 31.26], [-3.39, 7.0, 30.48], [1.35, 0.79, 29.89], [-3.37, 6.97, 28.64], [1.36, 0.75, 27.98], [-3.8, 8.7, 27.36], [1.4, 0.69, 26.06], [-3.76, 8.65, 25.4], [-3.32, 6.92, 24.73], [-3.74, 8.62, 23.48], [3.13, 0.17, 22.79], [1.38, 0.74, 22.24], [6.51, 5.76, 31.26], [6.94, 4.02, 30.48], [6.08, 7.5, 29.89], [6.96, 3.99, 28.64], [6.1, 7.46, 27.98], [6.53, 5.72, 27.36], [6.16, 7.41, 26.06], [6.56, 5.68, 25.42], [6.99, 3.92, 24.86], [6.62, 5.62, 23.51], [-3.29, 6.9, 22.79], [6.13, 7.3, 22.26], [5.65, 2.78, 31.26], [6.08, 1.04, 30.48], [5.22, 4.51, 29.89], [6.1, 1.01, 28.64], [5.24, 4.48, 27.98], [5.67, 2.73, 27.36], [5.26, 4.44, 26.07], [5.66, 2.67, 25.48], [6.16, 0.92, 24.85], [5.61, 2.62, 23.53], [7.0, 3.84, 22.99], [5.28, 4.18, 22.32], [-0.38, 1.29, 31.26], [5.65, 9.24, 30.48], [-0.81, 3.02, 29.89], [5.67, 9.21, 28.64], [-0.79, 2.99, 27.98], [-0.35, 1.24, 27.36], [-0.73, 2.96, 26.06], [-0.29, 1.2, 25.42], [5.73, 9.14, 24.72], [-0.32, 1.16, 23.5], [0.82, 2.44, 22.77], [-0.88, 3.04, 22.3], [4.36, 8.0, 31.26], [4.79, 6.26, 30.48], [9.52, 0.04, 29.89], [4.81, 6.23, 28.64], [3.95, 9.7, 27.98], [4.38, 7.95, 27.36], [4.03, 9.63, 26.07], [4.46, 7.87, 25.4], [4.86, 6.12, 24.74], [4.55, 7.78, 23.48], [5.75, 9.1, 22.79], [9.64, 0.05, 22.29], [3.5, 5.02, 31.26], [3.93, 3.28, 30.48], [3.07, 6.75, 29.89], [3.95, 3.25, 28.64], [3.09, 6.72, 27.98], [3.52, 4.97, 27.36], [3.14, 6.65, 26.05], [3.54, 4.9, 25.39], [3.95, 3.15, 24.77], [3.55, 4.82, 23.45], [4.93, 5.96, 22.78], [3.24, 6.57, 22.16], [7.8, 0.54, 31.26], [2.64, 8.49, 30.48], [7.37, 2.28, 29.89], [2.65, 8.46, 28.64], [7.39, 2.24, 27.98], [7.82, 0.5, 27.36], [7.43, 2.2, 26.08], [7.91, 0.41, 25.48], [2.75, 8.38, 24.76], [7.98, 0.34, 23.52], [9.16, 1.73, 22.97], [7.47, 2.16, 23.73], [1.35, 7.25, 31.26], [1.78, 5.51, 30.48], [0.92, 8.99, 29.89], [1.79, 5.48, 28.64], [0.93, 8.95, 27.98], [1.37, 7.21, 27.36], [0.98, 8.89, 26.07], [1.45, 7.15, 25.39], [1.84, 5.42, 24.71], [1.52, 7.15, 23.45], [2.92, 8.33, 22.82], [1.2, 8.95, 22.31], [0.48, 4.27, 31.26], [0.91, 2.53, 30.48], [0.06, 6.01, 29.89], [0.93, 2.5, 28.64], [0.07, 5.97, 27.98], [0.51, 4.23, 27.36], [0.12, 5.95, 26.05], [0.54, 4.21, 25.39], [0.95, 2.46, 24.74], [0.52, 4.22, 23.44], [1.86, 5.39, 22.73], [0.16, 6.0, 22.15], [-0.81, 9.49, 31.26], [-0.38, 7.75, 30.48], [4.36, 1.53, 29.89], [-0.36, 7.72, 28.64], [4.38, 1.5, 27.98], [-0.78, 9.44, 27.36], [4.37, 1.43, 26.07], [-0.75, 9.38, 25.42], [-0.27, 7.67, 24.74], [-0.72, 9.4, 23.51], [6.24, 0.91, 22.98], [4.55, 1.32, 22.3], [-1.67, 6.51, 31.26], [-1.24, 4.77, 30.48], [-2.1, 8.24, 29.89], [-1.22, 4.74, 28.64], [-2.08, 8.21, 27.98], [-1.65, 6.46, 27.36], [-2.05, 8.17, 26.06], [-1.59, 6.45, 25.4], [-1.17, 4.72, 24.76], [-1.55, 6.53, 23.47], [-0.16, 7.77, 22.78], [-1.92, 8.13, 22.25], [8.66, 3.52, 31.26], [9.09, 1.78, 30.48], [-2.96, 5.26, 29.89], [9.11, 1.75, 28.64], [-2.94, 5.23, 27.98], [8.68, 3.48, 27.36], [-2.9, 5.22, 26.06], [8.75, 3.48, 25.47], [9.17, 1.71, 24.84], [8.79, 3.53, 23.52], [-1.2, 4.84, 22.8], [8.19, 5.11, 22.3]], "largest_force_eV_per_A": 0.076}, "notes_on_the_results": {"warnings": ["PtSe₂ has few states at its Fermi level, which its faces, strain or doping can therefore move, and it's calculated without spin–orbit coupling. On this k-mesh its slab shows a gap of 0.36 eV, within which that level is unsure, and the standard errors allow half of it.", "The joined cell has rearranged, moving an atom of H in TiH₂ by 1.5 Å, and another search could end elsewhere.", "The calculated cell of PtSe₂ differs in shape from its measured one by over 5%, so the fit and the strains may not be the real crystal's."]}, "run_times": ["structure search with the learned potential PET-MAD and D3 (237 atoms): 649 s on 16 vCPUs (AMD EPYC).", "r²SCAN+rVV10 relaxation of a slab in our DFT code, 3 runs (81 to 237 atoms): 64 to 521 s each on 16 vCPUs (AMD EPYC).", "r²SCAN+rVV10 single point of a slab in our DFT code (237 atoms): 691 s on 60 vCPUs (AMD EPYC).", "r²SCAN+rVV10 single point of a slab in our DFT code, 2 runs (81 to 156 atoms): 260 to 353 s each on 16 vCPUs (AMD EPYC, Intel Xeon)."]}